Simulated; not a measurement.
{"series": "Scattering at the faces of Pd2Si (Fe2P type), flat and bare", "what_changes": "the face", "about": "These values are gathered from the members' own records, and the series may have further members that aren't given here. A pair of members is compared in the methods that have both. The methods disagree on it if two put it in opposite orders, each by more than any stated margin, and it's otherwise too close to tell if one is within that margin. Signs are counted likewise. A percentage is null where the mean size is within the margin. Agreement between methods doesn't show that they're right.", "quantities": [{"quantity": "drift_lost", "methods_and_checks": ["Plane-wave PAW DFT in the DFT code gave the probabilities with which the face reflects each Bloch state at the Fermi level of a half-infinite crystal into each other one. Boltzmann's equation then gave what that costs a current along the face, with the crystal's own band velocities and one mean free path for all states. Nothing is fitted. Each face is flat, and was relaxed in r²SCAN in its smallest repeat. All methods share those structures. Faces and their endings were chosen by their geometry, and not by their energies. drift_lost is 0 for a face that keeps every electron's velocity along it, and 1 for a diffuse one, and it passes 1 where electrons are turned back. One minus it is the specularity that gives a thick film the same resistivity under Fuchs' boundary condition on this crystal's own Fermi surface. That isn't the one that the free-electron formula would fit, nor the share that keeps its wavevector. The added resistivity times the thickness is for one such face on a film that is much thicker than the mean free path, and doesn't depend on that path. Both are means over the current's directions in the face, unless one is named. A point defect's cross-section is the rise in drift_lost over the flat bare face's, times the area for each defect. The atoms are frozen. Left out are roughness on scales beyond the cell, any conduction by surface states or by a covering layer itself, collisions while an electron lingers at the face, and a thin film's own quantised bands. This method missed its lab check. The main method differed from 14 measured rises in resistivity of thin single-crystal films, of 6 elemental metals, by a factor of 1.8 on average (all too low), with a guessed roughness or cover and the other face diffuse. In the one magnet it was over fourfold too low. It differed from 12 measured effects of covering or roughening a face by a factor of 2.0 on average, and on differences between one metal's covers did hardly better than predicting none. Nearly all of those measurements are from one laboratory. No compound has a firm check. Earlier calculations of scattering at faces missed too. For adsorbates in eight small cells, a cutoff of 570 eV, a thicker slab and a denser self-consistent mesh each moved drift_lost by at most 1.5%, four times the summed k-points by at most 3% (but one bare face's by 7%), and a deeper and finer relaxation by at most 6%. Cells 1.5 times as wide moved it by at most 3% for four rough faces and by +13% for an oxidised one, and raised four lone adsorbates' cross-sections by 0 to 23%. A smearing of 0.2 eV can itself change a face's reflections. Quantum wave packets, in tight-binding models fitted to DFT, were run on wide unrelaxed films 4 to 10 nm thick, with a lifetime of 15 fs. Their rise over the bulk's resistivity was the following multiple of this model's for the same finite film: 1.07 to 1.4 for rough Cu(111) and Cu(100), 1.4 to 1.6 for rough Rh(111), 1.6 to 2.4 for rough Mo(100), 0.8 to 0.9 for flat Cu(111), 1.2 to 1.3 for flat Rh(111), and 1.6 to 1.9 for flat Mo(100). On flat Cu(100) they gave a rise of 2 to 4%, where this model gives under 0.5%."], "members": [{"member": "Pd2Si(10-10), ending in Pd and Si", "r²SCAN": 0.4, "PBEsol": 0.384, "LAK": 0.411}, {"member": "Pd2Si(10-10), ending in Pd that lies 0.34 Å above the next layer, of Si", "r²SCAN": 0.372, "PBEsol": 0.352, "LAK": 0.384}, {"member": "Pd2Si(0001), ending in Pd and Si that lies 1.75 Å above the next layer, of Pd and Si (cut 1)", "r²SCAN": 0.055, "PBEsol": 0.054, "LAK": 0.055}, {"member": "Pd2Si(0001), ending in Pd and Si that lies 1.75 Å above the next layer, of Pd and Si (cut 2)", "r²SCAN": 0.118, "PBEsol": 0.118, "LAK": 0.114}, {"member": "Pd2Si(11-20), ending in Pd that lies 0.44 Å above the next layer, of Pd", "r²SCAN": 0.182, "PBEsol": 0.172, "LAK": 0.198}, {"member": "Pd2Si(11-20), ending in Pd that lies 0.69 Å above the next layer, of Si", "r²SCAN": 0.256, "PBEsol": 0.251, "LAK": 0.266}], "agreement": {"margin": 0.02, "all methods": {"on_each_member's_sign": {"agree": 6, "disagree": 0}, "on_each_pair's_order": {"agree": 15, "disagree": 0}}, "PBEsol against r²SCAN": {"on_each_member's_sign": {"agree": 6, "disagree": 0}, "on_each_pair's_order": {"agree": 15, "disagree": 0}, "mean_difference": -0.00867, "mean_absolute_difference_as_percent_of_the_mean_size": 3.8, "mean_absolute_difference_in_changes_between_members_as_percent_of_their_mean_size": 5.9}, "LAK against r²SCAN": {"on_each_member's_sign": {"agree": 6, "disagree": 0}, "on_each_pair's_order": {"agree": 15, "disagree": 0}, "mean_difference": 0.0075, "mean_absolute_difference_as_percent_of_the_mean_size": 3.8, "mean_absolute_difference_in_changes_between_members_as_percent_of_their_mean_size": 5.3}}}, {"quantity": "one face's added resistivity times the film's thickness, in µΩ cm nm", "methods_and_checks": ["Plane-wave PAW DFT in the DFT code gave the probabilities with which the face reflects each Bloch state at the Fermi level of a half-infinite crystal into each other one. Boltzmann's equation then gave what that costs a current along the face, with the crystal's own band velocities and one mean free path for all states. Nothing is fitted. Each face is flat, and was relaxed in r²SCAN in its smallest repeat. All methods share those structures. Faces and their endings were chosen by their geometry, and not by their energies. drift_lost is 0 for a face that keeps every electron's velocity along it, and 1 for a diffuse one, and it passes 1 where electrons are turned back. One minus it is the specularity that gives a thick film the same resistivity under Fuchs' boundary condition on this crystal's own Fermi surface. That isn't the one that the free-electron formula would fit, nor the share that keeps its wavevector. The added resistivity times the thickness is for one such face on a film that is much thicker than the mean free path, and doesn't depend on that path. Both are means over the current's directions in the face, unless one is named. A point defect's cross-section is the rise in drift_lost over the flat bare face's, times the area for each defect. The atoms are frozen. Left out are roughness on scales beyond the cell, any conduction by surface states or by a covering layer itself, collisions while an electron lingers at the face, and a thin film's own quantised bands. This method missed its lab check. The main method differed from 14 measured rises in resistivity of thin single-crystal films, of 6 elemental metals, by a factor of 1.8 on average (all too low), with a guessed roughness or cover and the other face diffuse. In the one magnet it was over fourfold too low. It differed from 12 measured effects of covering or roughening a face by a factor of 2.0 on average, and on differences between one metal's covers did hardly better than predicting none. Nearly all of those measurements are from one laboratory. No compound has a firm check. Earlier calculations of scattering at faces missed too. For adsorbates in eight small cells, a cutoff of 570 eV, a thicker slab and a denser self-consistent mesh each moved drift_lost by at most 1.5%, four times the summed k-points by at most 3% (but one bare face's by 7%), and a deeper and finer relaxation by at most 6%. Cells 1.5 times as wide moved it by at most 3% for four rough faces and by +13% for an oxidised one, and raised four lone adsorbates' cross-sections by 0 to 23%. A smearing of 0.2 eV can itself change a face's reflections. Quantum wave packets, in tight-binding models fitted to DFT, were run on wide unrelaxed films 4 to 10 nm thick, with a lifetime of 15 fs. Their rise over the bulk's resistivity was the following multiple of this model's for the same finite film: 1.07 to 1.4 for rough Cu(111) and Cu(100), 1.4 to 1.6 for rough Rh(111), 1.6 to 2.4 for rough Mo(100), 0.8 to 0.9 for flat Cu(111), 1.2 to 1.3 for flat Rh(111), and 1.6 to 1.9 for flat Mo(100). On flat Cu(100) they gave a rise of 2 to 4%, where this model gives under 0.5%."], "members": [{"member": "Pd2Si(10-10), ending in Pd and Si", "r²SCAN": 12.25, "PBEsol": 11.94, "LAK": 12.44}, {"member": "Pd2Si(10-10), ending in Pd that lies 0.34 Å above the next layer, of Si", "r²SCAN": 11.4, "PBEsol": 10.94, "LAK": 11.64}, {"member": "Pd2Si(0001), ending in Pd and Si that lies 1.75 Å above the next layer, of Pd and Si (cut 1)", "r²SCAN": 2.75, "PBEsol": 2.82, "LAK": 2.63}, {"member": "Pd2Si(0001), ending in Pd and Si that lies 1.75 Å above the next layer, of Pd and Si (cut 2)", "r²SCAN": 5.88, "PBEsol": 6.12, "LAK": 5.48}, {"member": "Pd2Si(11-20), ending in Pd that lies 0.44 Å above the next layer, of Pd", "r²SCAN": 5.97, "PBEsol": 5.74, "LAK": 6.4}, {"member": "Pd2Si(11-20), ending in Pd that lies 0.69 Å above the next layer, of Si", "r²SCAN": 8.38, "PBEsol": 8.34, "LAK": 8.6}], "agreement": {"margin": 0.3, "all methods": {"on_each_member's_sign": {"agree": 6, "disagree": 0}, "on_each_pair's_order": {"agree": 14, "disagree": 1}}, "PBEsol against r²SCAN": {"on_each_member's_sign": {"agree": 6, "disagree": 0}, "on_each_pair's_order": {"agree": 14, "disagree": 0, "too_close_to_tell": 1}, "mean_difference": -0.122, "mean_absolute_difference_as_percent_of_the_mean_size": 2.9, "mean_absolute_difference_in_changes_between_members_as_percent_of_their_mean_size": 7.3}, "LAK against r²SCAN": {"on_each_member's_sign": {"agree": 6, "disagree": 0}, "on_each_pair's_order": {"agree": 14, "disagree": 0, "too_close_to_tell": 1}, "mean_difference": 0.0933, "mean_absolute_difference_as_percent_of_the_mean_size": 3.4, "mean_absolute_difference_in_changes_between_members_as_percent_of_their_mean_size": 7.9}}}]}